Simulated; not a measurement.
{"formula": "Hg3O2(SO4)", "space_group": "P3_1", "property": "orbital make-up of the electronic states", "method": {"name": "r²SCAN, with Löwdin's projections of the states", "program": "our DFT code", "known_error": "In our tests on 61 crystals, our DFT code and VASP agreed within 0.05 eV on a centre and 1 point on a share nine times in ten, but another choice of orbitals often changes a share by 10 to 60% of itself, and typically moves a centre by 0.1 eV, or by 0.3 for an early metal's d and 0.7 for a metal's p."}, "notes": ["Our DFT code projects the states on free atoms' orbitals, made orthogonal by Löwdin's method, and our own script averages over energy, so counts and shares are approximate.", "A shell's centre is the mean energy of the middle 80% of its filled states, over all its element's atoms, and its marks are the means around their 10% and 90% points. Its count includes its share of the bonds, so a formally empty shell has one too.", "What a shell has below the lowest energy that is counted, as in the 2s bands of N, O and F, is left out, so its count can be short.", "Energies are from the valence-band top, and states are counted down to −12 eV, or −17 for Hg 5d. A shell may have gaps between its marks, so its centre is a mean and needn't be a level. Weight in a distant band can pull a mark far out, and the centre too.", "The shares of the highest filled and the lowest empty state are means over any states that are degenerate with them. Those within 0.3 eV can differ, since a flatter band nearby can outweigh that state.", "These states are calculated without spin–orbit coupling, which would split Hg 5d."], "caution": "Some of these results are doubtful; see the notes after them.", "structure": {"cell": {"a": 7.066, "c": 10.226}, "sites": [["Hg", "3a", 0, 0.2967, 0], ["Hg", "3a", 0.1908, 0.689, 0.3455], ["Hg", "3a", 0.5007, 0.3099, 0.9873], ["S", "3a", 0.0088, 0.7789, -0.0038], ["O", "3a", 0.0604, 0.266, 0.2558], ["O", "3a", 0.0762, 0.6746, 0.0982], ["O", "3a", 0.1149, 0.0124, 0.3921], ["O", "3a", 0.1509, 0.6703, 0.6203], ["O", "3a", 0.392, 0.2515, 0.2355], ["O", "3a", 0.4761, 0.3289, 0.7131]], "relaxed_in": "r²SCAN", "starting_structure": "a measured one from the Crystallography Open Database"}, "values": {"filled_shells": {"Hg 5d": {"electrons_per_atom": 9.8, "centre_eV": -5.0, "lower_mark_eV": -6.5, "upper_mark_eV": -2.9}, "S 3p": {"electrons_per_atom": 1.2, "centre_eV": -6.29, "lower_mark_eV": -7.0, "upper_mark_eV": -3.6}, "O 2p": {"electrons_per_atom": 5.0, "centre_eV": -3.07, "lower_mark_eV": -7.0, "upper_mark_eV": -0.6}}, "shares_within_0.3_eV_of_the_valence_band_top_percent": {"O 2p": 77, "Hg 5d": 16, "the rest": 6}, "shares_within_0.3_eV_of_the_conduction_band_bottom_percent": {"O 2p": 15, "Hg 5d": 8, "the rest": 76}, "shares_of_the_highest_filled_state_percent": {"O 2p": 78, "Hg 5d": 17, "the rest": 5}, "shares_of_the_lowest_empty_state_percent": {"O 2p": 14, "Hg 5d": 10, "the rest": 77}}, "ground_state": {"method": "r²SCAN", "program": "our DFT code", "energy_above_hull_meV_per_atom": 0, "magnetic_order": "none"}, "notes_on_the_results": {"notes": ["The rest of the states lies in shells that aren't named, such as most elements' outer s, or in no orbital, as between the atoms. At the conduction-band bottom it is so large that the named shells are a poor description. Most metals' empty p shells aren't projected on, so their neighbours' counts and shares take in part of that weight.", "The remaining notes are on the crystal's structure and ground state.", "At its size, the gap in r²SCAN is typically 20 to 40% too narrow, by our tests, and can be under half the real one."]}, "run_times": {"this_property": ["Our DFT code, r²SCAN single point with density of states (30 atoms, 48 k-points, 486-point k-mesh for the density of states): 97 s on 16 vCPUs (AMD EPYC)."]}}